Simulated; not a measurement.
{"title": "The residual resistivity of TiSi2 (C54) with V on sites of Ti, 11.9 for each 100 of all its sites, which is 36% of its Ti sites", "composition, at.%": {"Ti": 21.4, "Si": 66.7, "V": 11.9}, "the perfect crystal": "TiSi2 (C54), Fddd (70)", "series": ["The residual resistivity of TiSi2 (C54) with V on sites of Ti", "The residual resistivity of TiSi2 (C54) with defects, about 12 for each 100 of all the crystal's sites", "The residual resistivity of silicides with V on sites of the other element, about 12 for each 100 of all the crystal's sites"], "method": "The Kubo–Greenwood formula, summed by our own script on the levels and velocities of plane-wave PAW DFT in VASP 6.6.1, in r²SCAN, PBEsol and LDA, all on structures that PBEsol relaxed at 400 eV on 2×2×2 k-points. Each method has one self-consistent run on each cell, on 8 other inequivalent k-points, at 400 eV, with a Gaussian smearing of 0.1 eV and the PBE PAW datasets Si, Ti_pv and V_pv. These cells have no spin, since PBEsol, begun with parallel moments, had kept none over 0.15 μB by the end of its relaxation, though its iterations can lose weak ones. A periodic cell conducts perfectly by itself, so each one's conductivity, as a mean over directions, was summed with an added scattering rate η of 0.1 to 0.5 eV (a Lorentzian's half width), and fitted to 1/(ρ + aη) + cη. The result is the cells' mean ρ, and the extrapolation is our own. The atoms are at rest, so it leaves out phonons, as well as grain boundaries, surfaces, spin–orbit coupling and localisation beyond the cell.", "structures found by": "Three supercells of different shapes each had 70 Ti and 140 Si sites. In each, 25 random Ti atoms were replaced by V. Each cell was shaken and relaxed on the learned potential PET-MAD, and PBEsol then relaxed its atoms and its cell. The disorder is frozen in, and wasn't annealed. We didn't calculate whether the crystal would hold so much, or would hold it in this form, so a real film may instead have other defects, clusters or a second phase.", "our tests": "We compared about 680 of our results with about 3 defects for each 100 sites, in PBEsol, with the dilute limit by another method and program, which they needn't match exactly. In hosts with ample carriers, about 530 defects with no spin gave a median of 0.99 times that limit, with four fifths between 0.78 and 1.22 times, and all between 0.3 and 2.5. Another 70 weak scatterers, whose limit is under 5 µΩ·cm, gave 0.8 to 2.3 times, and 34 that were run with spin 0.2 to 1.9. In semimetals and other hosts with few carriers, 46 gave 0.1 to 3.3 times. That leaves out the cases that we call unresolved and ten whose guests lay in another place, and no larger amount was compared. The functionals share these errors, so their spread is no bound on them.", "lab check": "This method narrowly passed its lab check on crystals. r²SCAN (or PBEsol, for three with moments) was off by a factor of 1.32 on average, where our limit for passing is 1.35, against the measured residual resistivities of 21 crystals with 2 to 26% of vacancies or solutes. It gave 0.6 to 1.3 times the measured value, but 3.5 times for one nitride whose perfect crystal is unstable. It put in the right order all ten pairs that differ only in amount, and whose measured values differ by over 20%. None had interstitials or exchanged atoms, and none was of NiAl, TiN, Ru, Mo, Rh or Ir.", "doubts": ["Some of these results are doubtful; see the notes after them."], "results": {"r²SCAN": {"the residual resistivity, in µΩ·cm": 39.1, "the same from each cell alone, µΩ·cm": [42.1, 34.5, 40.8], "the same from η of 0.2 to 0.6 eV, µΩ·cm": 50.6, "the same for the perfect crystal, which should give zero, µΩ·cm": 1.1, "states at the Fermi level, per eV and atom": 0.22, "the perfect crystal's states there": 0.36}, "PBEsol": {"the residual resistivity, in µΩ·cm": 38.7, "the same from each cell alone, µΩ·cm": [41.5, 33.6, 40.9], "the same from η of 0.2 to 0.6 eV, µΩ·cm": 50.8, "the same for the perfect crystal, which should give zero, µΩ·cm": 1.4, "states at the Fermi level, per eV and atom": 0.24, "the perfect crystal's states there": 0.39}, "LDA": {"the residual resistivity, in µΩ·cm": 38.5, "the same from each cell alone, µΩ·cm": [41.4, 33.3, 40.8], "the same from η of 0.2 to 0.6 eV, µΩ·cm": 50.7, "the same for the perfect crystal, which should give zero, µΩ·cm": 1.4, "states at the Fermi level, per eV and atom": 0.24, "the perfect crystal's states there": 0.4}}, "the methods' range, as % of their mean": 2, "the resistivity over the number of defects for each 100 of all the sites, µΩ·cm": {"r²SCAN": 3.3, "PBEsol": 3.3, "LDA": 3.2}, "each element's rough share of the states at the Fermi level within the atoms' spheres, in r²SCAN, %": {"Ti": 46, "Si": 14, "V": 40}, "the relaxed cells, in PBEsol": {"density, g/cm³": 4.38, "the perfect crystal's density, g/cm³": 4.18, "swelling over the perfect crystal with as many sites, % by volume (unsure by 0.5 points or more)": -3.6, "the largest principal strain of any cell against the perfect crystal, at equal volumes, % (unsure by up to 2 points)": 0.4, "rms move of the atoms from their sites, Å": 0.03, "shortest and typical distance from an atom of the first element to the nearest of the second, Å": {"V–V": [3.1, 3.15], "V–Ti": [3.1, 3.13], "V–Si": [2.46, 2.48], "Ti–Ti": [3.08, 3.13], "Ti–Si": [2.49, 2.51], "Si–Si": [2.45, 2.48]}}, "the first cell": {"vectors, Å": [[-4.681, -12.118, 4.218], [4.684, 4.033, 12.64], [-11.709, 8.078, 4.21]], "atoms, Å": [["Si", -15.19, -3.32, 10.53], ["Si", -3.52, -8.77, 6.31], ["Si", -14.04, -2.74, 12.64], ["Si", -2.36, -5.37, 8.41], ["Si", -3.52, -3.36, 6.32], ["Si", -3.52, -0.71, 6.33], ["Si", -2.34, -2.73, 8.43], ["Si", -2.34, 2.74, 8.41], ["Si", -1.13, 0.72, 6.28], ["Si", -1.17, 3.35, 6.32], ["Si", 0.02, 1.34, 8.39], ["Si", -4.69, -5.4, 12.62], ["Si", -3.55, -7.4, 10.57], ["Si", -3.53, -4.75, 10.54], ["Si", -2.35, -6.78, 12.65], ["Si", -2.31, -1.32, 12.65], ["Si", -1.14, -3.33, 10.53], ["Si", -1.14, -0.71, 10.56], ["Si", 0.04, -2.72, 12.61], ["Si", 0.0, 2.69, 12.64], ["Si", 1.16, 0.68, 10.57], ["Si", 1.16, 3.33, 10.51], ["Si", 2.34, 1.29, 12.65], ["Si", -2.33, -5.35, 16.86], ["Si", -1.16, -7.39, 14.75], ["Si", -1.15, -4.75, 14.77], ["Si", -4.66, -10.79, 4.22], ["Si", -4.69, -5.37, 4.24], ["Si", 1.17, -3.35, 14.75], ["Si", 1.16, -0.72, 14.73], ["Si", -2.38, -6.78, 4.24], ["Si", -2.33, -1.3, 4.23], ["Si", -1.15, -3.34, 2.09], ["Si", -1.15, -0.7, 2.14], ["Si", -11.71, 5.4, 8.42], ["Si", -4.68, -9.41, 8.45], ["Si", -5.86, 0.7, 6.32], ["Si", -5.85, 3.36, 6.32], ["Si", -4.68, 1.35, 8.43], ["Si", -9.4, -5.38, 12.61], ["Si", -3.51, 4.74, 6.31], ["Si", -8.21, -4.77, 10.52], ["Si", -2.35, 5.34, 8.4], ["Si", -7.05, -1.33, 12.64], ["Si", -5.86, -3.38, 10.54], ["Si", -5.86, -0.71, 10.54], ["Si", -4.68, -2.74, 12.64], ["Si", -4.69, 2.71, 12.63], ["Si", -3.51, 0.7, 10.54], ["Si", -3.53, 3.34, 10.5], ["Si", -2.33, 1.31, 12.64], ["Si", -2.32, 6.76, 12.67], ["Si", -1.17, 4.75, 10.51], ["Si", -5.84, -4.74, 14.78], ["Si", -0.01, 5.38, 12.67], ["Si", -4.68, -1.34, 16.86], ["Si", -3.51, -3.34, 14.77], ["Si", -3.49, -0.71, 14.77], ["Si", -2.33, -2.72, 16.86], ["Si", -7.01, -1.34, 4.25], ["Si", -1.17, 0.7, 14.76], ["Si", -1.17, 3.35, 14.75], ["Si", -4.71, -2.74, 4.24], ["Si", -4.67, 2.73, 4.19], ["Si", -3.52, 0.71, 2.11], ["Si", -8.19, -8.78, 6.32], ["Si", -2.32, 1.34, 4.2], ["Si", -7.02, -5.39, 8.45], ["Si", -5.85, -7.36, 6.32], ["Si", -5.85, -4.74, 6.3], ["Si", -4.71, -6.79, 8.44], ["Si", -4.69, -1.32, 8.42], ["Si", -8.17, 4.74, 6.31], ["Si", -12.86, -4.72, 10.54], ["Si", -7.01, 5.38, 8.41], ["Si", -11.72, -1.34, 12.62], ["Si", -10.57, -3.35, 10.56], ["Si", -10.56, -0.71, 10.55], ["Si", -9.4, -2.72, 12.65], ["Si", -9.37, 2.7, 12.63], ["Si", -8.23, 0.69, 10.56], ["Si", -8.2, 3.36, 10.51], ["Si", -7.04, 1.3, 12.65], ["Si", -7.03, 6.76, 12.64], ["Si", -5.87, 4.75, 10.5], ["Si", -5.88, 7.36, 10.51], ["Si", -4.69, 5.35, 12.65], ["Si", -9.34, -1.32, 16.87], ["Si", -8.2, -3.33, 14.75], ["Si", -8.2, -0.7, 14.75], ["Si", -7.0, -2.71, 16.85], ["Si", -7.02, 2.7, 16.86], ["Si", -5.86, 0.7, 14.77], ["Si", -5.86, 3.36, 14.74], ["Si", -4.68, 1.29, 16.86], ["Si", -9.38, 2.72, 4.2], ["Si", -3.51, 4.74, 14.75], ["Si", -3.52, 7.35, 14.74], ["Si", -7.03, 1.31, 4.22], ["Si", -11.71, -5.34, 8.44], ["Si", -10.52, -7.41, 6.29], ["Si", -10.54, -4.75, 6.3], ["Si", -9.36, -6.77, 8.44], ["Si", -9.37, -1.3, 8.44], ["Si", -8.17, -3.33, 6.29], ["Si", -8.18, -0.69, 6.33], ["Si", -7.01, -2.72, 8.4], ["Si", -7.02, 2.75, 8.4], ["Si", -12.9, 0.68, 10.54], ["Si", -1.2, -4.75, 6.31], ["Si", -11.71, 1.3, 12.63], ["Si", 0.03, -1.31, 8.46], ["Si", -10.53, 4.76, 10.53], ["Si", -10.52, 7.4, 10.51], ["Si", -9.36, 5.35, 12.63], ["Si", 2.31, 2.72, 8.4], ["Si", -8.2, 8.76, 10.51], ["Si", -12.9, -0.71, 14.75], ["Si", -7.03, 9.38, 12.65], ["Si", 0.03, -5.35, 12.64], ["Si", -10.53, 0.71, 14.72], ["Si", -10.52, 3.36, 14.77], ["Si", -9.34, 1.32, 16.85], ["Si", -9.37, 6.75, 16.83], ["Si", -8.2, 4.76, 14.76], ["Si", -8.18, 7.36, 14.77], ["Si", -7.02, 5.37, 16.83], ["Si", -7.01, 10.76, 16.86], ["Si", -5.86, 8.75, 14.77], ["Si", -10.52, -0.73, 18.99], ["Si", -9.38, 5.36, 4.21], ["Si", -14.05, -1.33, 8.44], ["Si", -8.19, 0.69, 18.97], ["Si", -12.89, -0.72, 6.3], ["Si", -11.74, -2.74, 8.46], ["Si", -11.72, 2.73, 8.41], ["Si", -10.53, 0.71, 6.31], ["Si", -10.54, 3.33, 6.29], ["Si", -9.36, 1.34, 8.39], ["Si", -9.34, 6.79, 8.45], ["Ti", -1.18, -6.07, 10.53], ["Ti", -2.36, -8.09, 8.44], ["Ti", -1.17, 2.02, 10.52], ["Ti", -2.32, 0.01, 8.42], ["Ti", -3.52, -6.06, 14.76], ["Ti", -1.15, -2.04, 14.75], ["Ti", -2.32, -4.05, 12.65], ["Ti", -3.51, -2.02, 2.13], ["Ti", -5.84, -10.09, 6.32], ["Ti", 2.35, 4.04, 12.64], ["Ti", -1.16, -2.01, 6.33], ["Ti", -2.36, -4.03, 4.2], ["Ti", -3.52, 6.07, 10.52], ["Ti", -5.85, -2.01, 14.74], ["Ti", -7.04, -4.06, 12.64], ["Ti", -3.51, 2.01, 14.75], ["Ti", -4.69, -0.01, 12.65], ["Ti", -2.34, 4.04, 12.63], ["Ti", -8.18, -6.06, 6.32], ["Ti", -3.5, 2.02, 6.3], ["Ti", -4.68, 0.01, 4.22], ["Ti", -3.5, -2.03, 10.54], ["Ti", -4.69, -4.05, 8.43], ["Ti", -10.55, -2.02, 14.76], ["Ti", -8.2, 2.04, 14.74], ["Ti", -7.04, 4.03, 12.64], ["Ti", -8.18, -2.06, 18.97], ["Ti", -4.69, 8.06, 12.64], ["Ti", -10.54, -2.02, 6.33], ["Ti", -4.67, 4.02, 16.85], ["Ti", -7.02, 4.03, 4.2], ["Ti", -8.22, -2.05, 10.53], ["Ti", -9.37, -4.04, 8.42], ["Ti", -5.87, 2.01, 10.53], ["Ti", -7.03, 0.01, 8.44], ["Ti", -11.7, 4.03, 12.62], ["Ti", -8.2, 10.09, 14.75], ["Ti", -9.36, 8.07, 12.65], ["Ti", -10.52, 1.99, 18.96], ["Ti", -11.7, -0.01, 16.85], ["Ti", -12.89, 2.01, 6.32], ["Ti", -10.51, 6.07, 6.33], ["Ti", -10.55, 2.02, 10.51], ["Ti", -11.73, 0.01, 8.42], ["Ti", -9.36, 4.07, 8.4], ["V", -0.02, 4.03, 8.43], ["V", 0.01, -0.01, 12.66], ["V", -3.55, -6.06, 6.34], ["V", -4.68, -8.1, 4.22], ["V", 1.17, 2.02, 6.3], ["V", 0.04, 0.01, 4.2], ["V", -4.69, 4.05, 8.4], ["V", -1.17, 6.06, 14.77], ["V", -4.66, -4.04, 16.86], ["V", -5.85, -2.02, 6.33], ["V", -7.01, -4.06, 4.22], ["V", -5.87, -6.07, 10.54], ["V", -7.02, -8.09, 8.42], ["V", -11.73, -4.03, 12.65], ["V", -9.39, -0.02, 12.64], ["V", -5.86, 6.04, 14.75], ["V", -7.02, -0.01, 16.85], ["V", -8.19, 2.05, 6.3], ["V", -5.86, 6.06, 6.29], ["V", 1.2, -2.01, 10.52], ["V", -9.35, 4.04, 16.85], ["V", -7.02, 8.06, 16.86], ["V", -12.9, -2.01, 10.55], ["V", -14.03, -4.06, 8.44], ["V", -8.19, 6.07, 10.52]]}, "notes_on_the_results": {"doubts": ["In r²SCAN, PBEsol and LDA a higher range of η moves the value by over 20%."]}, "run_times": ["relaxations with the learned potential PET-MAD, and not DFT, 4 runs (210 atoms): 26 to 33 s each on 4 vCPUs (AMD EPYC, Intel Xeon).", "PBEsol test for moments, in VASP, 3 runs (210 atoms): 2,285 to 2,763 s each on 32 vCPUs (AMD EPYC, Intel Xeon).", "PBEsol relaxation, in VASP, 4 runs (210 atoms): 601 to 1,472 s each on 32 vCPUs (AMD EPYC, Intel Xeon).", "r²SCAN single point with optical matrix elements, in VASP, 6 runs (210 atoms): 2,353 to 3,720 s each on 32 vCPUs (AMD EPYC).", "PBEsol single point with optical matrix elements, in VASP, 6 runs (210 atoms): 1,251 to 2,991 s each on 32 vCPUs (AMD EPYC, Intel Xeon).", "LDA single point with optical matrix elements, in VASP, 6 runs (210 atoms): 875 to 2,847 s each on 32 vCPUs (AMD EPYC, Intel Xeon)."]}